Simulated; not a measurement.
{"formula": "YSe3O9", "space_group": "Cc", "property": "band gap", "method": {"name": "HSE06, without phonons or spin–orbit coupling", "program": "dft", "known_error": "We have no test on such magnets, and in our tests on 44 magnetic insulators of 3d metals HSE06 missed the measured gap by 0.7 eV on average."}, "notes": ["The least direct gap is taken within one spin.", "HSE06's band edges were sought on its k-mesh, at points where the ground state's bands lie at or near their edges, and where its own levels pointed to a narrower gap. So a place that symmetry doesn't fix is usually taken from those bands, and is only rough.", "Coordinates of k are in the reciprocal axes of the conventional cell.", "The remaining notes are on the crystal's structure and ground state.", "r²SCAN can choose the wrong magnetic order, or give one to a crystal that really has none."], "caution": "The crystal's structure or ground state is in some doubt; see the notes after the results.", "structure": {"cell": {"a": 13.931, "b": 8.321, "c": 10.013, "beta": 126.84}, "sites": [["Y", "4a", 0, 0.236, 0], ["Se", "4a", 0.1406, 0.1256, 0.7893], ["Se", "4a", 0.2426, 0.4697, 0.7497], ["Se", "4a", 0.335, 0.0338, 0.6306], ["O", "4a", 0.0634, 0.1111, 0.8642], ["O", "4a", 0.131, 0.0564, 0.21], ["O", "4a", 0.1558, 0.3962, 0.8021], ["O", "4a", 0.1734, 0.3682, 0.1382], ["O", "4a", 0.2599, 0.3333, 0.652], ["O", "4a", 0.2908, 0.1248, 0.9645], ["O", "4a", 0.3706, 0.4691, 0.421], ["O", "4a", 0.4139, 0.0881, 0.292], ["O", "4a", 0.4351, 0.1292, 0.6224]], "relaxed_in": "r²SCAN", "starting_structure": "a calculated one from the Alexandria database"}, "values": {"band_gap_eV": 1.91, "gap_type": "between opposite spins", "valence_top_at": "zone-boundary point k = (1, 0, 0)", "conduction_bottom_at": "near k = (0, 0.73, 0)", "least_direct_gap_eV": 2.11, "least_direct_gap_at": "near k = (0.02, 0.4, −0.02)", "sizes_of_the_largest_moments_within_atomic_spheres_μB": {"O": 0.3}}, "ground_state": {"method": "r²SCAN", "program": "dft", "energy_above_hull_meV_per_atom": 127, "band_gap_eV": 0.97, "magnetic_order": "ferromagnetic", "kind_of_order_is_decided_in_this_method": false}, "notes_on_the_results": {"notes": ["The valence top is in the majority spin, and the conduction bottom in the other.", "At their nearest, the two edges' k-points lie 0.20 Å⁻¹ apart.", "The remaining notes are on the crystal's structure and ground state.", "The magnetic order is undecided, since the lowest states are too close to rank with confidence.", "The gap depends on the order: in r²SCAN and on the same k-points, another state, with opposed spins and no net moment, has a gap that is 0.07 eV wider."]}, "run_times": {"this_property": ["HSE06 single point with band energies (26 atoms, 16 k-points, bands at 5 k-points, spin-polarised): 1.8 min on 16 vCPUs (AMD EPYC)."]}}